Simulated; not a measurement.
{"formula": "Sr3Rh2P", "space_group": "R-3c", "property": "plasma frequency and Fermi velocity", "method": {"name": "r²SCAN", "program": "The DFT code and BoltzTraP2 26.3.1", "known_error": "In our tests on 28 metals, its plasma frequencies missed the measured ones by 13% in the median and were mostly too high, most of all in the magnets Fe and FeSn, at 1.7 and 2.6 times the measured."}, "notes": ["BoltzTraP2 interpolated the bands from 1513 irreducible k-points. The sums over the Fermi surface are at 300 K, without spin–orbit coupling. The plasma frequency is Drude's, unscreened. All electrons are taken to have one mean free path λ, which isn't calculated. Correlations that make electrons heavier are left out."], "caution": "Some of these results are doubtful; see the notes after them.", "values": {"plasma_frequency_eV": 3.91, "rms_fermi_velocity_1e5_m_per_s": 5.81, "resistivity_times_mean_free_path_1e-16_ohm_m2": 19.7, "lowest_plasma_frequency_eV": 1.33, "highest_plasma_frequency_eV": 6.5, "resistivity_times_mean_free_path_along_best_axis_1e-16_ohm_m2": 7.36, "resistivity_times_mean_free_path_along_worst_axis_1e-16_ohm_m2": 124}, "structure": {"cell": {"a": 8.872, "c": 14.131}, "sites": [["Sr", "18e", 0.327, 0, 0.25], ["Rh", "12c", 0, 0, 0.1576], ["P", "6b", 0, 0, 0]], "relaxed_in": "r²SCAN", "starting_structure": "a calculated one from the Open Quantum Materials Database"}, "ground_state": {"method": "r²SCAN", "program": "dft", "energy_above_hull_meV_per_atom": 17, "magnetic_order": "none"}, "notes_on_the_results": {"notes": ["The plasma frequency is 1.33 eV in the ab plane and 6.50 along c, with a root mean square of 3.91. On their own k-mesh, these sums have 0.46 states per eV and atom at the Fermi level.", "The resistivity times λ is 124 × 10⁻¹⁶ Ω m² in the ab plane and 7.36 along c, with a harmonic mean of 19.7.", "Its free electrons move almost only along one direction. Such a metal often opens a gap by a Peierls distortion, which needs a larger cell or less symmetry than the relaxation allows."]}, "run_times": {"this_property": ["r²SCAN single point with band energies, 10 runs (12 atoms, 175 k-points): from 8 s (bands at 85 k-points) to 36 s (bands at 552 k-points) on 16 vCPUs, summing to 3.5 min.", "BoltzTraP2, band interpolation and Boltzmann transport, 5 runs (12 atoms, 5 bands): from 2 s (35 irreducible k-points) to 15 s (1,513 irreducible k-points) on 4 vCPUs (AMD EPYC), summing to 25 s.", "Together these used 57 vCPU-minutes."]}}